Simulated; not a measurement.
{"formula": "Ra2LaTaO6", "space_group": "C2/m", "property": "spin–orbit splittings at the band edges", "method": {"name": "r²SCAN with spin–orbit coupling", "program": "dft", "known_error": "In our tests on 11 semiconductors with no atom heavier than tellurium, r²SCAN's split-off energies were typically 5% under the measured ones (in Carrier and Wei, arXiv:cond-mat/0403409), while its gaps are usually too narrow, and its spin splittings have had only one test against measurement (Sakano et al., arXiv:1205.3005)."}, "notes": ["The bands, and so the gap, were made self-consistent with spin–orbit coupling, with no atom moved.", "The crystal has an inversion, which with time reversal keeps every level twofold, so no band's spins are split.", "Coordinates of k are in the reciprocal axes of the conventional cell.", "The remaining notes are on the crystal's structure and ground state.", "Nearly all the compounds of Ra from which the hull is built are copies of like elements' compounds, so a missing competing phase is likelier than usual.", "In a wide-gap oxide of Ti, V, Nb, Ta, Mo or W, the gap in r²SCAN is typically 0 to 15% below the measured edge of absorption, by our tests."], "structure": {"cell": {"a": 10.705, "b": 6.178, "c": 6.212, "beta": 125.33}, "sites": [["Ra", "4i", 0.2493, 0, 0.7479], ["La", "2a", 0, 0, 0], ["Ta", "2d", 0, 0.5, 0.5], ["O", "4i", 0.2725, 0, 0.2321], ["O", "8j", 0.021, 0.271, 0.2943]], "relaxed_in": "r²SCAN", "starting_structure": "a guess, made by putting other elements into another crystal's structure, with its cell estimated from like compounds, by learned potentials and a fit to DFT's volumes"}, "values": {"r²SCAN_gap_without_the_coupling_eV": 4.03, "r²SCAN_gap_with_the_coupling_eV": 4.02, "valence_top_at": "near k = (0.65, 0.35, −0.59)", "conduction_bottom_at": "zone-boundary point k = (1, 0, 0)", "valence_spin_splitting_meV": 0, "valence_spin_splitting_coefficient_α_eV_Å": 0, "conduction_spin_splitting_meV": 0, "conduction_spin_splitting_coefficient_α_eV_Å": 0}, "ground_state": {"method": "r²SCAN", "program": "dft", "energy_above_hull_meV_per_atom": 0, "magnetic_order": "none"}, "notes_on_the_results": {"notes": ["Without the coupling, neither edge is a threefold level that lies clear of the other bands, so no split-off energy is given."]}, "run_times": {"this_property": ["r²SCAN+SOC single point with band energies (10 atoms, 60 k-points, with a search for the band edges over many further k-points): 3.8 min on 16 vCPUs (Intel Xeon)."]}}